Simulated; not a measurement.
{"formula": "Ca3SbAs", "space_group": "Cmce", "property": "orbital make-up of the electronic states", "method": {"name": "r²SCAN+rVV10, with Löwdin's projections of the states", "program": "our DFT code", "known_error": "In our tests on 61 crystals, our DFT code and VASP agreed within 0.05 eV on a centre and 1 point on a share nine times in ten, but another choice of orbitals often changes a share by 10 to 60% of itself, and typically moves a centre by 0.1 eV, or by 0.3 for an early metal's d and 0.7 for a metal's p."}, "notes": ["Our DFT code projects the states on free atoms' orbitals, made orthogonal by Löwdin's method, and our own script averages over energy, so counts and shares are approximate.", "A shell's centre is the mean energy of the middle 80% of its filled states, over all its element's atoms, and its marks are the means around their 10% and 90% points. Its count includes its share of the bonds, so a formally empty shell has one too.", "Energies are from the valence-band top, and states are counted down to −17 eV. A shell may have gaps between its marks, so its centre is a mean and needn't be a level. Weight in a distant band can pull a mark far out, and the centre too.", "The shares of the highest filled and the lowest empty state are means over any states that are degenerate with them. Those within 0.3 eV can differ, since a flatter band nearby can outweigh that state.", "The rest of the states lies in shells that aren't named, such as most elements' outer s, or in no orbital, as between the atoms. Most metals' empty p shells aren't projected on, so their neighbours' counts and shares take in part of that weight.", "The empty d shell of Ca is projected on for the shares, and not for the counts.", "The d shell of Ca is wide enough to take in part of the neighbours' states, so its weight in the filled states can be too high.", "These states are calculated without spin–orbit coupling, which would split Sb 5p, and could mix or swap the make-up of the band edges.", "The remaining notes are on the crystal's structure and ground state.", "The ground state's two gaps alone don't show whether spin–orbit coupling has inverted the bands."], "caution": "The crystal's structure or ground state is in some doubt; see the notes after the results.", "structure": {"cell": {"a": 13.381, "b": 10.853, "c": 8.15}, "sites": [["Ca", "8f", 0, 0.0722, 0.1833], ["Ca", "16g", 0.1495, 0.1713, 0.5919], ["Sb", "8e", 0.25, 0.0847, 0.25], ["As", "8f", 0, 0.1966, 0.8675]], "relaxed_in": "r²SCAN+rVV10", "starting_structure": "a calculated one from the Alexandria database"}, "values": {"filled_shells": {"Sb 5s": {"electrons_per_atom": 1.8, "centre_eV": -8.24, "lower_mark_eV": -8.4, "upper_mark_eV": -7.3}, "Sb 5p": {"electrons_per_atom": 4.9, "centre_eV": -1.33, "lower_mark_eV": -2.6, "upper_mark_eV": -0.4}, "As 4s": {"electrons_per_atom": 1.8, "centre_eV": -9.78, "lower_mark_eV": -10.0, "upper_mark_eV": -8.9}, "As 4p": {"electrons_per_atom": 5.0, "centre_eV": -1.65, "lower_mark_eV": -2.8, "upper_mark_eV": -0.6}}, "shares_within_0.3_eV_of_the_valence_band_top_percent": {"Sb 5p": 51, "As 4p": 26, "Ca 3d": 19, "the rest": 4}, "shares_within_0.3_eV_of_the_conduction_band_bottom_percent": {"Ca 3d": 57, "As 4p": 7, "Sb 5p": 7, "As 4s": 2, "Sb 5s": 2, "the rest": 26}, "shares_of_the_highest_filled_state_percent": {"As 4p": 39, "Sb 5p": 35, "Ca 3d": 25, "the rest": 1}, "shares_of_the_lowest_empty_state_percent": {"Ca 3d": 56, "Sb 5s": 5, "As 4s": 4, "As 4p": 2, "the rest": 33}}, "ground_state": {"method": "r²SCAN+rVV10", "program": "our DFT code", "energy_above_hull_meV_per_atom": 94, "magnetic_order": "none"}, "notes_on_the_results": {"notes": ["The remaining notes are on the crystal's structure and ground state.", "Another structure of this formula, one from Alexandria in space group Pmmn, lies 88 meV per atom below the crystal.", "In r²SCAN+rVV10, a gap as narrow as this crystal's is often half the real one, or less."]}, "run_times": {"this_property": ["Our DFT code, r²SCAN+rVV10 single point with density of states, 2 runs (20 atoms, 4×4×4 k-mesh, 7×7×7 k-mesh for the density of states): 56 s each on 16 vCPUs (AMD EPYC).", "Of these, the runs added for the analysis of the shells (methods run: r²SCAN+rVV10) used 15 vCPU-minutes.", "Of these, the runs added for the analysis of the band edges (methods run: r²SCAN+rVV10) used 15 vCPU-minutes.", "A calculation may also rest on runs that weren't added for it."]}}